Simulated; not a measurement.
{"formula": "LaMg2Ag2", "space_group": "I4/mmm", "property": "orbital make-up of the electronic states", "method": {"name": "r²SCAN, with Löwdin's projections of the states", "program": "our DFT code", "known_error": "In our tests on 61 crystals, our DFT code and VASP agreed within 0.05 eV on a centre and 1 point on a share nine times in ten, but another choice of orbitals often changes a share by 10 to 60% of itself, and typically moves a centre by 0.1 eV, or by 0.3 for an early metal's d and 0.7 for a metal's p."}, "notes": ["Our DFT code projects the states on free atoms' orbitals, made orthogonal by Löwdin's method, and our own script averages over energy, so counts and shares are approximate.", "A shell's centre is the mean energy of the middle 80% of its filled states, over all its element's atoms, and its marks are the means around their 10% and 90% points. Its count includes its share of the bonds, so a formally empty shell has one too.", "Energies are from the Fermi level, and states are counted down to −12 eV, or −17 for La 5d. A shell may have gaps between its marks, so its centre is a mean and needn't be a level. Weight in a distant band can pull a mark far out, and the centre too.", "Densities of states are of both spins, and are converged to about 5%, except beside narrow peaks and in dips. Those at the Fermi level are averaged over about 0.1 eV, so beside a steep edge they take in its tail.", "The d shell of La is wide enough to take in part of the neighbours' states, so its weight in the filled states and at the Fermi level can be too high.", "The f shell of La is empty in the free atom, so its count is mixed in from other states, and its weight in the filled states and at the Fermi level depends much on the projection."], "caution": "Some of these results are doubtful; see the notes after them.", "structure": {"cell": {"a": 4.317, "c": 12.821}, "sites": [["La", "2a", 0, 0, 0], ["Mg", "4d", 0, 0.5, 0.25], ["Ag", "4e", 0, 0, 0.3916]], "relaxed_in": "r²SCAN", "starting_structure": "a calculated one from the Open Quantum Materials Database"}, "values": {"filled_shells": {"La 5d": {"electrons_per_atom": 2.4, "centre_eV": -1.72, "lower_mark_eV": -5.1, "upper_mark_eV": -0.2}, "La 4f": {"electrons_per_atom": 0.1, "centre_eV": -1.44, "lower_mark_eV": -5.3, "upper_mark_eV": -0.1}, "Ag 4d": {"electrons_per_atom": 9.8, "centre_eV": -5.26, "lower_mark_eV": -5.8, "upper_mark_eV": -4.7}}, "states_at_the_fermi_level_per_eV_per_atom": 0.73, "mean_states_per_eV_per_atom_in_ranges_from_the_fermi_level": {"−1.5 to 0 eV": 0.47, "−0.3 to 0 eV": 0.67, "0 to 0.3 eV": 0.71, "0 to 1.5 eV": 0.75}, "shares_at_the_fermi_level_percent": {"La 5d": 42, "La 4f": 4, "Ag 4d": 2, "the rest": 51}, "states_at_the_fermi_level_per_eV_per_atom_of_its_element": {"La 5d": 1.53, "La 4f": 0.16, "Ag 4d": 0.045}}, "ground_state": {"method": "r²SCAN", "program": "our DFT code", "energy_above_hull_meV_per_atom": 19, "magnetic_order": "none"}, "notes_on_the_results": {"notes": ["Within 1.5 eV of the Fermi level the density of states, per eV and atom and averaged over about 0.1 eV, is highest (2.40) at the upper end of that range. Within 1.5 eV of the Fermi level it is lowest (0.30) at −1.40 eV.", "The rest of the states lies in shells that aren't named, such as most elements' outer s, or in no orbital, as between the atoms. At the Fermi level it is so large that the named shells are a poor description. Most metals' empty p shells aren't projected on, so their neighbours' counts and shares take in part of that weight."]}, "run_times": {"this_property": ["Our DFT code, r²SCAN single point with density of states (5 atoms, 9×9×9 k-mesh, 16×16×16 k-mesh for the density of states): 10 s on 16 vCPUs (AMD EPYC)."]}}